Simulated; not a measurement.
{"material": "amorphous SiO₂/largely crystalline HfO₂ with an oxide layer of 75% Sc and 25% Ag", "family": "dipole layers between amorphous silica and largely crystalline hafnia", "design": {"dopant": "Sc", "codopant": "Ag", "share": 25}, "added_cations_1e14_per_cm2": {"Ag": 1.81, "Sc": 5.44}, "method": "Learned potentials made this structure. NEP89 quenched the two films, and PET-MAD relaxed them, and then, with every mass set to 25 u, melted the middle of the stack at 5000 K, held it at 3200 K for 4.5 ps, cooled it to 1400 K in 9 ps and then to 100 K, and relaxed it. r²SCAN at 500 eV (PAW, Γ point, dipole correction) then relaxed it for up to 12 steps, towards 0.12 eV/Å. Atoms tagged 0 stayed where the potentials put them, and those tagged 2 moved as one body. The undoped stacks' and crystalline oxides' values were calculated beforehand in the DFT code, with the same PAW files. A threshold shift is the vacuum step of a blank, which is the same stack with a layer of HfO₂, less this stack's.", "check_against_measurements": "This method missed its check: for six elements, differences between mean shifts were 0.32 V off, where 0.25 was allowed and predicting no change gives 0.44. That supports a large change's direction, and not its size. The other quantities are unchecked. No measured shift was compared for Ag. Measured with Sc alone, in other stacks: −0.05 V for a whole film of its oxide, with fixed charge taken out (Adachi et al., ECS Transactions 11(4), 157, 2007).", "limits": "There is no silicon channel, gate metal or fixed charge, and the layer was put at the interface by hand. The potentials have no explicit long-range electrostatics. PET-MAD's energies favour large dipoles more than r²SCAN's do, so it probably exaggerates differences between layers. The slab's free faces can set its gap. The melt's height is fixed by an assumed volume for each oxide, which the added thickness mostly repeats.", "note": "This is one small glass. Its step scatters from glass to glass by 0.6 to 1.2 V, depending on the layer, so only the mean of many is a prediction. A state's shares are as the DFT code divides it among the atoms, and another division would give other shares.", "zero_of_the_shifts": "The blank only adds HfO₂ to HfO₂, which should shift nothing, yet its vacuum step lies 0.26 ± 0.05 V from that of the stack with no layer, for an unknown cause. So the zero of these shifts is unsure by about that much, and those from the blank were mostly more negative than the measured ones.", "threshold_shift_of_all_cells_V": {"mean": -0.388, "standard_error": 0.074, "cells": 125, "mean_from_the_stack_with_no_layer": -0.122}, "r2SCAN": {"vacuum_step_hafnia_less_silica_eV": -1.557, "slab_gap_eV": 3.585, "highest_filled_state_shares": {"O": 0.44, "Si": 0.02, "Hf": 0.0, "Ag": 0.53, "Sc": 0.01}, "lowest_empty_state_shares": {"O": 0.4, "Si": 0.02, "Hf": 0.11, "Ag": 0.11, "Sc": 0.36}, "threshold_shift_V": -0.349, "largest_force_left_eV_per_angstrom": 0.163, "dopants": {"Ag": {"effective_coordination_number": 2.82, "oxygen_bond_angstrom": 2.289, "share_of_its_oxygens_on_Si": 0.83, "share_of_its_oxygens_on_Hf": 0.17}, "Sc": {"effective_coordination_number": 4.74, "oxygen_bond_angstrom": 2.079, "share_of_its_oxygens_on_Si": 0.38, "share_of_its_oxygens_on_Hf": 0.73}}, "Si_O_Si_bridges": 41, "oxygens_on_one_Si": 14, "O_O_bonds": 0}, "structure_from_the_learned_potentials": {"cell_angstrom": [10.5, 10.5, 29.0], "elements": "O O O O O Si O Si O O O O Si O Si O Si O Si O O O O Si O Si Si Si O Si O O O Si O Si Si O Si Si O O Si O O Si O Si O O O O O O O Si Si O O O O Si O O O O O O Si O O Si O Hf O O O O Hf Hf O O Hf O O Hf O O Hf O Hf O O O O O Hf O Hf O O O O O O O Hf O O O Hf Hf Hf O O Hf O Hf Hf O O O Hf Hf Hf O O O O O O Hf Hf Hf O O Hf O O O O O O Hf Ag Sc O O O Sc Sc O O Sc Ag O O O O Sc O Sc", "tags": "000101110101011001100000000101101110000000101101110011000101111110111101122221211211221121212222121122221221211221121212221111222112111211111212111111111111111111", "positions_angstrom": [[1.98, 3.914, 8.043], [7.871, 2.614, 8.161], [5.545, 5.747, 6.665], [4.452, 9.428, 12.9], [4.013, 0.08, 6.085], [3.474, 4.436, 12.229], [4.374, 6.788, 9.124], [5.214, 1.967, 12.27], [9.98, 6.447, 5.284], [7.295, 5.207, 12.765], [4.756, 4.007, 8.433], [5.006, 6.686, 15.953], [0.583, 4.335, 8.773], [5.479, 8.704, 10.627], [4.468, 9.781, 11.346], [0.914, 9.46, 9.023], [7.845, 2.907, 6.546], [4.362, 5.435, 13.169], [2.037, 10.492, 9.608], [8.814, 4.104, 6.025], [8.344, 1.584, 5.711], [6.611, 7.559, 8.342], [1.002, 4.284, 5.63], [5.262, 9.753, 6.701], [1.362, 9.98, 6.509], [8.335, 0.04, 6.233], [10.143, 5.045, 6.124], [10.405, 1.362, 11.273], [5.351, 8.254, 6.078], [7.057, 4.375, 11.372], [9.567, 9.976, 14.612], [2.798, 0.661, 8.337], [9.996, 5.344, 12.692], [8.674, 0.267, 15.652], [2.533, 2.461, 15.186], [9.176, 7.733, 5.922], [5.084, 4.227, 6.863], [10.095, 8.07, 7.219], [2.203, 3.553, 6.455], [0.196, 9.522, 7.574], [6.27, 3.27, 6.296], [4.989, 9.603, 8.288], [3.705, 7.688, 16.206], [9.394, 0.018, 7.488], [9.0, 1.398, 10.414], [4.701, 5.225, 9.581], [2.123, 1.965, 6.15], [0.473, 4.413, 11.848], [10.211, 0.098, 12.229], [8.332, 3.96, 10.453], [6.756, 10.362, 6.572], [8.835, 9.25, 5.304], [1.633, 10.081, 13.913], [4.984, 0.819, 11.157], [10.26, 2.956, 8.946], [2.582, 0.539, 6.738], [6.294, 7.138, 6.795], [3.038, 9.667, 10.575], [7.734, 7.048, 6.114], [6.11, 5.251, 10.392], [0.707, 4.896, 10.292], [0.129, 9.639, 13.466], [10.323, 8.068, 13.198], [1.92, 4.629, 12.628], [1.278, 1.14, 10.44], [10.331, 5.324, 7.726], [3.585, 4.789, 10.659], [0.097, 2.824, 11.978], [8.771, 2.711, 9.491], [6.387, 2.962, 11.784], [3.7, 4.014, 6.047], [5.313, 8.174, 9.12], [7.024, 2.351, 17.974], [1.785, 7.36, 22.189], [5.282, 0.677, 23.716], [0.034, 0.99, 21.89], [5.281, 3.484, 23.654], [1.694, 4.852, 19.507], [8.785, 2.11, 22.184], [5.275, 1.249, 18.3], [3.792, 0.061, 18.953], [1.782, 0.677, 23.712], [3.468, 3.875, 19.582], [0.062, 4.765, 17.449], [5.286, 8.737, 23.663], [5.286, 7.361, 22.193], [5.67, 3.914, 15.229], [8.519, 6.004, 15.495], [3.535, 10.026, 23.288], [1.798, 7.488, 19.992], [0.036, 10.028, 23.286], [0.047, 2.031, 18.23], [3.534, 0.991, 21.896], [8.785, 5.924, 23.714], [5.28, 5.923, 23.716], [7.038, 8.769, 21.711], [1.841, 1.07, 18.453], [0.034, 6.243, 21.894], [5.943, 5.712, 14.305], [5.268, 7.772, 19.942], [1.783, 5.924, 23.71], [3.534, 6.244, 21.894], [1.781, 3.484, 23.649], [7.034, 6.245, 21.901], [8.96, 9.91, 19.709], [3.528, 3.514, 21.699], [0.032, 4.773, 23.279], [1.45, 9.905, 19.441], [0.034, 8.764, 21.708], [9.161, 10.36, 17.106], [10.487, 3.662, 19.452], [3.53, 4.774, 23.28], [5.283, 2.109, 22.187], [6.811, 7.56, 13.923], [1.994, 0.185, 16.68], [7.036, 10.027, 23.292], [5.269, 2.409, 19.988], [1.783, 2.109, 22.18], [7.24, 8.698, 19.598], [1.788, 8.735, 23.658], [8.783, 3.485, 23.653], [0.029, 3.515, 21.696], [2.947, 0.467, 15.08], [5.406, 6.276, 18.204], [10.438, 8.534, 19.573], [8.622, 1.9, 15.413], [7.032, 3.518, 21.701], [7.034, 0.995, 21.902], [8.786, 8.736, 23.666], [8.814, 4.834, 19.315], [4.103, 9.111, 15.515], [7.032, 4.774, 23.285], [7.064, 3.76, 19.484], [3.349, 8.772, 19.623], [8.714, 2.427, 20.081], [8.789, 0.678, 23.714], [8.746, 5.993, 17.474], [1.856, 2.377, 20.093], [5.288, 4.975, 19.764], [4.853, 1.493, 16.29], [7.174, 7.45, 18.012], [3.543, 8.767, 21.706], [8.785, 7.445, 20.15], [8.786, 7.363, 22.194], [1.447, 6.651, 13.958], [3.881, 3.407, 16.232], [2.294, 6.949, 15.987], [3.878, 2.882, 12.458], [5.594, 1.282, 13.684], [1.522, 6.069, 17.821], [6.579, 2.057, 15.284], [6.606, 10.358, 18.718], [6.864, 4.977, 17.731], [5.848, 9.257, 14.297], [0.276, 2.807, 15.709], [3.768, 7.796, 17.862], [3.4, 2.507, 18.059], [3.669, 5.026, 17.718], [7.082, 10.413, 15.398], [8.586, 1.001, 18.568], [10.343, 7.326, 17.939], [8.847, 6.65, 13.625]]}, "structure_after_r2SCAN": {"cell_angstrom": [10.5, 10.5, 29.0], "elements": "O O O O O Si O Si O O O O Si O Si O Si O Si O O O O Si O Si Si Si O Si O O O Si O Si Si O Si Si O O Si O O Si O Si O O O O O O O Si Si O O O O Si O O O O O O Si O O Si O Hf O O O O Hf Hf O O Hf O O Hf O O Hf O Hf O O O O O Hf O Hf O O O O O O O Hf O O O Hf Hf Hf O O Hf O Hf Hf O O O Hf Hf Hf O O O O O O Hf Hf Hf O O Hf O O O O O O Hf Ag Sc O O O Sc Sc O O Sc Ag O O O O Sc O Sc", "tags": "000101110101011001100000000101101110000000101101110011000101111110111101122221211211221121212222121122221221211221121212221111222112111211111212111111111111111111", "positions_angstrom": [[1.98, 3.914, 8.043], [7.871, 2.614, 8.161], [5.545, 5.747, 6.665], [4.356, 9.701, 12.925], [4.013, 0.08, 6.085], [3.574, 4.288, 12.194], [4.312, 6.813, 9.059], [5.438, 1.971, 11.959], [9.98, 6.447, 5.284], [7.311, 4.999, 12.59], [4.756, 4.007, 8.433], [4.899, 6.223, 15.765], [0.583, 4.335, 8.773], [5.387, 8.646, 10.667], [4.438, 9.825, 11.302], [0.914, 9.46, 9.023], [7.845, 2.907, 6.546], [4.454, 5.223, 13.168], [2.015, 10.502, 9.6], [8.814, 4.104, 6.025], [8.344, 1.584, 5.711], [6.611, 7.559, 8.342], [1.002, 4.284, 5.63], [5.262, 9.753, 6.701], [1.362, 9.98, 6.509], [8.335, 0.04, 6.233], [10.143, 5.045, 6.124], [10.3, 1.299, 11.231], [5.351, 8.254, 6.078], [7.053, 4.43, 11.097], [9.403, 9.297, 14.322], [2.798, 0.661, 8.337], [10.06, 5.13, 12.766], [8.613, -0.367, 15.424], [2.414, 1.915, 14.69], [9.176, 7.733, 5.922], [5.084, 4.227, 6.863], [10.095, 8.07, 7.219], [2.203, 3.553, 6.455], [0.196, 9.522, 7.574], [6.27, 3.27, 6.296], [4.989, 9.603, 8.288], [3.518, 7.12, 15.893], [9.394, 0.018, 7.488], [8.91, 1.434, 10.38], [4.704, 5.266, 9.534], [2.123, 1.965, 6.15], [0.539, 4.261, 11.853], [9.992, 0.01, 12.127], [8.423, 4.098, 10.31], [6.756, 10.362, 6.572], [8.835, 9.25, 5.304], [1.46, 9.558, 13.49], [5.052, 0.767, 10.95], [10.26, 2.956, 8.946], [2.582, 0.539, 6.738], [6.294, 7.138, 6.795], [2.994, 9.687, 10.589], [7.734, 7.048, 6.114], [6.173, 5.461, 10.217], [0.742, 4.829, 10.317], [-0.079, 9.273, 13.066], [10.104, 7.786, 12.529], [2.005, 4.382, 12.585], [1.202, 1.102, 10.44], [10.331, 5.324, 7.726], [3.67, 4.771, 10.655], [0.044, 2.71, 11.995], [8.769, 2.751, 9.463], [6.279, 3.029, 11.094], [3.7, 4.014, 6.047], [5.293, 8.166, 9.116], [6.782, 1.81, 17.502], [1.529, 6.789, 21.771], [5.026, 0.106, 23.298], [-0.222, 0.42, 21.472], [5.025, 2.913, 23.236], [1.476, 4.284, 19.114], [8.53, 1.539, 21.766], [5.032, 0.678, 17.816], [3.575, -0.483, 18.55], [1.526, 0.106, 23.294], [3.245, 3.283, 19.158], [-0.203, 4.244, 17.137], [5.03, 8.166, 23.244], [5.03, 6.79, 21.775], [5.602, 3.466, 15.079], [8.108, 5.526, 15.241], [3.28, 9.455, 22.87], [1.503, 6.954, 19.581], [-0.22, 9.457, 22.868], [-0.177, 1.464, 17.824], [3.278, 0.421, 21.478], [8.529, 5.354, 23.296], [5.024, 5.353, 23.298], [6.783, 8.198, 21.293], [1.632, 0.523, 17.974], [-0.222, 5.673, 21.476], [6.1, 5.296, 14.327], [5.016, 7.225, 19.565], [1.527, 5.353, 23.292], [3.278, 5.673, 21.476], [1.525, 2.913, 23.231], [6.778, 5.674, 21.483], [8.671, 9.412, 19.404], [3.272, 2.943, 21.281], [-0.224, 4.202, 22.86], [1.218, 9.371, 18.989], [-0.222, 8.193, 21.29], [9.084, 9.615, 16.858], [10.268, 3.094, 19.029], [3.274, 4.203, 22.862], [5.027, 1.539, 21.769], [6.742, 7.264, 13.742], [1.865, -0.342, 16.226], [6.78, 9.456, 22.874], [5.037, 1.813, 19.54], [1.527, 1.538, 21.762], [6.98, 8.191, 19.208], [1.532, 8.164, 23.24], [8.527, 2.915, 23.235], [-0.227, 2.944, 21.278], [2.843, -0.063, 14.598], [5.158, 5.741, 17.929], [10.163, 8.059, 19.137], [8.67, 1.271, 15.3], [6.776, 2.947, 21.283], [6.779, 0.424, 21.484], [8.53, 8.165, 23.248], [8.576, 4.266, 19.01], [3.896, 8.533, 15.197], [6.777, 4.204, 22.867], [6.807, 3.178, 19.095], [3.058, 8.253, 19.234], [8.453, 1.845, 19.656], [8.533, 0.107, 23.295], [8.519, 5.477, 17.248], [1.641, 1.806, 19.658], [5.035, 4.392, 19.448], [4.696, 0.928, 15.753], [6.92, 6.928, 17.66], [3.287, 8.197, 21.288], [8.543, 6.907, 19.707], [8.53, 6.792, 21.776], [1.288, 6.702, 13.638], [3.738, 2.886, 15.767], [2.139, 6.356, 15.605], [4.055, 2.741, 12.38], [6.269, 1.434, 13.205], [1.304, 5.538, 17.48], [6.623, 1.664, 15.104], [6.384, 9.816, 18.247], [6.642, 4.458, 17.458], [5.734, 8.809, 14.203], [0.237, 2.114, 15.124], [3.468, 7.229, 17.54], [3.201, 1.948, 17.579], [3.475, 4.472, 17.356], [6.984, 9.952, 15.21], [8.36, 0.447, 18.152], [10.13, 6.804, 17.539], [8.74, 6.424, 13.388]]}, "run_times": ["melt and quench of 2 cells with the learned potential PET-MAD, 64 runs (162 atoms): 1,986 to 4,595 s each on 4 vCPUs (AMD EPYC, Intel Xeon).", "r²SCAN relaxation, 125 runs (162 atoms): 136 to 668 s each on 16 vCPUs (AMD EPYC, Intel Xeon).", "HSE06 single point, 4 runs (162 atoms): 524 to 683 s each on 16 vCPUs (AMD EPYC)."]}